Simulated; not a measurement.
{"formula": "BiInO3", "space_group": "R-3", "property": "phonon spectrum", "method": {"name": "harmonic phonons by finite displacements in r²SCAN", "program": "The DFT code for the forces and phonopy 4.13 for the interpolation, with our own scripts for the force constants and sums", "known_error": "In our tests of r²SCAN on insulators without moments, the highest optical frequency at Γ, without any longitudinal shift, was typically 1.3% from the measured one (91 crystals) and the entropy at 298 K 1.2% (62), with nine in ten within about 6 and 4%, but one soft polar mode was 30% too low."}, "notes": ["The force constants are from frozen waves at 4 distinct wavevectors, on a superlattice that is at least 11 Å across.", "The LO–TO splitting is from Born charges and ε∞ found by perturbation theory with r²SCAN.", "The optical frequencies at Γ are without the shift of the longitudinal modes.", "The sums over the modes are given whether or not the crystal survives to each temperature, and leave out anharmonicity and thermal expansion.", "An instability between the calculated wavevectors could be missed, as could a weak one to a uniform strain.", "The Debye temperature is that of a Debye spectrum with the same mean frequency, and can lie far from the usual one, which rests on the sound waves.", "The dispersion's lines are in the reciprocal axes of the conventional cell, and run from Γ up to the wave that doubles the primitive cell. A point with * is interpolated, which is least sure for the lowest branches, and can make a real mode imaginary. At ζ = 0 the longitudinal modes have their shift for that direction.", "Wavevectors q are in the reciprocal axes of the conventional cell.", "The vibrations are calculated without spin–orbit coupling, which can shift them with such heavy atoms.", "The remaining notes are on the crystal's structure and ground state.", "The gap of an oxide of Zn, Cd, In or tetravalent Sn in r²SCAN is often half the real one.", "With spin–orbit coupling a gap in r²SCAN is usually too narrow, so it needn't be nearer the real one than the gap without."], "values": {"has_imaginary_modes": false, "highest_frequency_cm-1": 578, "optical_frequencies_at_gamma_cm-1": [100, 106, 106, 120, 120, 153, 199, 199, 204, 222, 256, 256, 264, 264, 269, 299, 299, 327, 327, 338, 439, 439, 456, 471, 471, 542, 549], "highest_longitudinal_frequency_at_gamma_cm-1": 578, "frequencies_at_zone_boundary_cm-1": {"q = (0, 1/2, 1)": [40, 65, 66, 82, 90, 101, 106, 132, 155, 161, 179, 189, 201, 206, 245, 261, 266, 289, 291, 320, 367, 394, 403, 408, 428, 477, 516, 520, 542, 542], "q = (1/2, 0, 1/2)": [45, 52, 65, 80, 87, 107, 141, 144, 159, 176, 181, 191, 209, 216, 232, 246, 266, 269, 294, 337, 354, 378, 405, 406, 429, 482, 518, 523, 548, 554], "q = (0, 0, 3/2)": [50, 50, 61, 97, 97, 100, 134, 134, 149, 157, 198, 198, 215, 215, 227, 227, 252, 315, 330, 330, 337, 337, 413, 413, 479, 481, 492, 492, 542, 571]}, "dispersion_cm-1": {"(ζ, 0, 0)": {"ζ = 0": [0, 0, 0, 100, 106, 120, 120, 130, 153, 199, 199, 204, 222, 256, 264, 264, 269, 298, 299, 327, 327, 338, 407, 439, 456, 471, 471, 542, 548, 549], "ζ = 3/4*": [41, 57, 60, 85, 107, 110, 113, 132, 160, 167, 192, 201, 214, 221, 233, 243, 256, 281, 312, 333, 355, 362, 398, 413, 449, 479, 499, 512, 548, 562], "ζ = 3/2": [40, 65, 66, 82, 90, 101, 106, 132, 155, 161, 179, 189, 201, 206, 245, 261, 266, 289, 291, 320, 367, 394, 403, 408, 428, 477, 516, 520, 542, 542]}, "(ζ, ζ, 0)": {"ζ = 0": [0, 0, 0, 100, 106, 120, 120, 130, 153, 199, 199, 204, 222, 256, 264, 264, 269, 298, 299, 327, 327, 338, 407, 439, 456, 471, 471, 542, 548, 549], "ζ = 1/3*": [41, 63, 68, 85, 88, 111, 115, 138, 152, 180, 182, 197, 201, 209, 234, 258, 277, 283, 307, 313, 353, 374, 406, 412, 415, 472, 527, 530, 542, 547], "ζ = 1/2": [40, 65, 66, 82, 90, 101, 106, 132, 155, 161, 179, 189, 201, 206, 245, 261, 266, 289, 291, 320, 367, 394, 403, 408, 428, 477, 516, 520, 542, 542]}, "(0, 0, ζ)": {"ζ = 0": [0, 0, 0, 100, 106, 106, 120, 120, 153, 199, 199, 205, 222, 256, 256, 264, 264, 299, 299, 327, 327, 333, 439, 439, 456, 467, 471, 471, 549, 578], "ζ = 3/4*": [36, 36, 54, 96, 102, 102, 126, 126, 149, 178, 199, 199, 226, 226, 242, 257, 257, 301, 301, 325, 346, 346, 418, 418, 463, 476, 487, 487, 548, 574], "ζ = 3/2": [50, 50, 61, 97, 97, 100, 134, 134, 149, 157, 198, 198, 215, 215, 227, 227, 252, 315, 330, 330, 337, 337, 413, 413, 479, 481, 492, 492, 542, 571]}}, "density_of_states": {"bin_width_cm-1": 40, "percent_of_modes": [1, 9, 11, 7, 10, 9, 9, 6, 6, 5, 6, 4, 4, 9, 1]}, "mean_frequency_cm-1": 270, "mean_frequency_by_element_cm-1": {"Bi": 103, "In": 165, "O": 360}, "debye_temperature_of_the_mean_frequency_K": 517, "widest_gap_cm-1": 0, "zero_point_energy_meV_per_atom": 50.1, "vibrational_free_energy_meV_per_atom": {"50 K": 50, "100 K": 47, "200 K": 33, "298 K": 11, "600 K": -97, "1000 K": -298}, "vibrational_entropy_J_per_K_mol_atoms": {"50 K": 2.8, "100 K": 8.1, "200 K": 18.0, "298 K": 25.9, "600 K": 41.8, "1000 K": 54.1}, "isochoric_heat_capacity_J_per_K_mol_atoms": {"50 K": 4.9, "100 K": 10.7, "200 K": 18.0, "298 K": 21.1, "600 K": 23.8, "1000 K": 24.5}, "isochoric_specific_heat_at_298_K_J_per_g_K": 0.284, "mean_on_site_force_constant_N_per_m": {"Bi": 180, "In": 227, "O": 137}, "rms_displacement_along_one_axis_at_298_K_Å": {"Bi": 0.089, "In": 0.075, "O": 0.094}, "rms_displacement_along_one_axis_at_0_K_Å": {"Bi": 0.033, "In": 0.034, "O": 0.06}, "rms_displacement_by_axis_at_298_K_Å": {"Bi": {"c": 0.085, "perpendicular to c": 0.092}, "In": {"c": 0.083, "perpendicular to c": 0.071}, "O": {"c": 0.101, "perpendicular to c": 0.091}}}, "structure": {"cell": {"a": 5.832, "c": 14.595}, "sites": [["Bi", "6c", 0, 0, 0.1367], ["In", "6c", 0, 0, 0.3568], ["O", "18f", 0.0425, 0.2968, 0.2491]], "relaxed_in": "r²SCAN", "starting_structure": "a calculated one from the Open Quantum Materials Database"}, "ground_state": {"method": "r²SCAN", "program": "dft", "energy_above_hull_meV_per_atom": 81, "magnetic_order": "none"}, "notes_on_the_results": {"notes": ["The zone's boundary is listed only where a wave doubles the cell. The softest mode there has 93% of its kinetic energy on Bi, and moves the atoms mostly perpendicular to c. Bi moves furthest.", "The spectrum has no gap wider than 6 cm⁻¹.", "The remaining notes are on the crystal's structure and ground state.", "Another structure of this formula, one from the Materials Project in space group Pna2_1, lies 52 meV per atom below the crystal."]}, "run_times": {"this_property": ["r²SCAN single point, 11 runs (10 atoms, 6×6×6 k-mesh): 23 to 52 s each on 4 vCPUs (Intel Xeon), summing to 7.4 min.", "r²SCAN single point, 37 runs (20 atoms, 108 k-points): 15 to 48 s each on 16 vCPUs, summing to 16 min.", "r²SCAN DFPT permittivity and Born charges with their ground state (10 atoms, 5×5×5 k-mesh, further k-points of its own for the field's response): 24 s on 16 vCPUs (Intel Xeon).", "phonopy, phonon spectrum and thermal properties from given force constants (10 atoms): 5 s on 4 vCPUs (AMD EPYC).", "phonopy, phonon density of states from given force constants (10 atoms): 3 s on 4 vCPUs (AMD EPYC).", "phonopy, phonon dispersion from given force constants (10 atoms): 2 s on 4 vCPUs (AMD EPYC).", "Together these used 4.8 vCPU-hours."]}}